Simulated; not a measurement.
{"formula": "Cs2TcOF5", "space_group": "I4mm", "property": "Bader charges", "method": {"name": "r²SCAN, with Bader's analysis of the density", "program": "our DFT code", "known_error": "In our tests on over 100 crystals, our DFT code's and VASP's mean charges of an element differed by 0.01 e in the median, and by about 0.3 e at most, in perchlorates, where our DFT code's match a calculation with all the electrons."}, "notes": ["Sites are numbered by element in the order of the structure's list, and are given only where an element's atoms differ by 0.05 e or more.", "A Bader charge is not an oxidation state: in a salt it's usually smaller, and in an alloy it also counts how the atoms share the space.", "Our own script averages the atoms' charges, and gives any maximum of the density on a bond between two like atoms of a non-metal or metalloid to those atoms.", "The remaining notes are on the crystal's structure and ground state.", "r²SCAN can choose the wrong magnetic order, or give one to a crystal that really has none."], "caution": "The crystal's structure or ground state is in some doubt; see the notes after the results.", "structure": {"cell": {"a": 6.387, "c": 9.234}, "sites": [["Cs", "4b", 0, 0.5, 0], ["Tc", "2a", 0, 0, 0.2418], ["O", "2a", 0, 0, 0.0542], ["F", "2a", 0, 0, 0.4598], ["F", "8c", 0.2139, 0.2139, 0.2574]], "relaxed_in": "r²SCAN", "starting_structure": "a calculated one from the Alexandria database"}, "values": {"mean_charges_e": {"Cs": 0.94, "Tc": 2.51, "O": -0.85, "F": -0.71}, "charges_of_unlike_sites_e": {"F1": -0.75, "F2": -0.7}, "mean_basin_volumes_Å3": {"Cs": 35.4, "Tc": 9.6, "O": 17.3, "F": 16.3}}, "ground_state": {"method": "r²SCAN", "program": "our DFT code", "energy_above_hull_meV_per_atom": 45, "magnetic_order": "ferromagnetic", "kind_of_order_is_decided_in_this_method": false}, "notes_on_the_results": {"notes": ["The basins leave out 5% of the cell, where the density is under 0.001 electrons per bohr³.", "The remaining notes are on the crystal's structure and ground state.", "The magnetic order is undecided, since the lowest states are too close to rank with confidence.", "The gap depends on the order: in r²SCAN and on the same k-points, another state, with opposed spins and no net moment, has a gap that is 0.06 eV wider.", "A distortion to a lower symmetry strains the crystal by up to 2.9% and shifts atoms by up to 0.07 Å, which is averaged out in the structure that is given.", "Without a U, the gap in r²SCAN of a compound with moments on an open d shell can be several times too narrow."]}, "run_times": {"this_property": ["Our DFT code, r²SCAN single point with Bader charges (9 atoms, 6×6×6 k-mesh, spin-polarised): 84 s on 4 vCPUs (Intel Xeon)."]}}